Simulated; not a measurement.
{"formula": "MnNiIrGa", "space_group": "I-4m2", "property": "optical response and colour of a metal", "method": {"name": "r²SCAN", "program": "dft", "known_error": "In our tests on 21 metals, its reflectance near 633 nm missed the measured one by 4 percentage points in the median, but by 19 to 28 in copper, TiN and AuAl₂, and in an earlier test by 38 in VN."}, "notes": ["The spectrum is that of independent particles, without local fields or spin–orbit coupling. The free electrons' damping isn't calculated, but taken as 0.1 eV. The transitions between bands are smeared by 0.1 eV, and their lifetimes, which would smooth peaks and dips, are left out.", "A reflectance is a flat surface's at normal incidence, and the colour is that of its mirror reflection in daylight. They and ε are means over polarisations. The film is free-standing and has that mean ε, and the sunlight is AM1.5G. The sphere is far smaller than the wavelength, and a value for a range is a mean over photon energy.", "These are the figures of the magnetic order that is given, and can change much with that order. The plasma energy and colour can be far off if the moments are false.", "The lowest plasmon is taken as the first energy at which ε₁ rises through zero with an ε₂ under 2, or under 5 if that zero is sharp. The strongest peak of energy loss can lie far higher. Over 8 eV ε₁ often grazes zero, so the plasmon can be many eV wide, and another zero could have counted. Its energy hasn't been tested against measurement.", "The remaining notes are on the crystal's structure and ground state.", "r²SCAN can give a metal moments that are too large, or that the real one lacks, and can choose the wrong order."], "caution": "The crystal's structure or ground state is in some doubt; see the notes after the results.", "values": {"unscreened_plasma_energy_of_free_electrons_eV": 2.88, "least_unscreened_plasma_energy_over_polarisations_eV": 2.53, "polarisation_of_plasmon_and_onset": "along c", "lowest_plasmon_eV": 16.74, "interband_onset_eV": null, "reflectance_percent": {"450 nm": 58, "550 nm": 61, "633 nm": 62, "650 nm": 61}, "permittivity_at_633_nm": {"ε1": 2.7, "ε2": 37}, "interband_ε2": {"0.5 eV": 14, "0.75 eV": 28, "1 eV": 45, "1.25 eV": 45, "1.5 eV": 35, "2 eV": 36, "3 eV": 15, "5 eV": 8.6}, "colour_CIELAB": {"L*": 83, "a*": -1, "b*": 2, "C*": 3}, "sunlight_absorbed_by_an_opaque_piece_percent": 40, "daylight_through_a_10_nm_film_percent": 14, "width_of_hyperbolic_range_eV": 0.0, "absorption_of_a_small_sphere_in_water_um2_per_um3": {"400 to 700 nm": 12, "700 to 1350 nm": 3.1}, "mean_interband_ε2_from_800_to_2500_nm": 36}, "structure": {"cell": {"a": 3.928, "c": 6.736}, "sites": [["Mn", "2a", 0, 0, 0], ["Ni", "2c", 0, 0.5, 0.25], ["Ir", "2d", 0, 0.5, 0.75], ["Ga", "2b", 0, 0, 0.5]], "relaxed_in": "r²SCAN", "starting_structure": "a calculated one from the Alexandria database"}, "ground_state": {"method": "r²SCAN", "program": "dft", "energy_above_hull_meV_per_atom": 0, "magnetic_order": "antiferromagnetic"}, "notes_on_the_results": {"notes": ["The free electrons' plasma energy is 2.88 eV (2.5 across c and 3.5 along c). The plasmon is given for light polarised along c, where the crystal conducts best. That polarisation's ε₁ first rises through zero at 0.48 eV, but with an ε₂ of 27 that is too damped to count as a plasmon. The lowest zero that is sharp, or has little loss, is the plasmon at 16.74 eV.", "Up to 8 eV, the mean ε₂ of the transitions between bands has a local peak of 46 at 1.1 eV. For light polarised along c, the ε₂ of the transitions between bands is already over 1 at 0.3 eV, the lowest energy that is looked at, so no onset is given. A clear window, in which it stays under 1 just above the plasmon, is looked for only where the plasmon lies under 5 eV.", "At 633 nm, depending on the polarisation, it reflects 60% across c and 65% along c, a contrast of 5 points.", "The absorption of a small sphere of it in water has no strong, clear peak between 0.5 and 5 eV, but rises to 59 μm² per μm³ by 5 eV. The sphere's plasmon needs ε₁ near −3.5 and a small ε₂.", "From 6.40 eV to 6.79 eV, ε₁ is negative for one polarisation and positive for another, and that is the widest of several such stretches. But to count as hyperbolic it has to be larger in size than ε₂ in both, and no such range is 0.05 eV wide. Within that stretch it comes nearest at 6.56 eV, where ε is 0.28 + 6.3i across c and −1.2 + 5.3i along c.", "The remaining notes are on the crystal's structure and ground state.", "The crystal's relaxation began in space group F-43m with 4 atoms in the primitive cell, and didn't keep that symmetry.", "Against the structure on which the magnetic orders were first compared, the lowest one's relaxation strains the crystal by up to 12.4%."]}, "run_times": {"this_property": ["r²SCAN single point with independent-particle optics (8 atoms, 810 k-points, 405-point k-mesh for the optics, 129 bands, k·p interpolation between the k-points, spin-polarised): 2.5 min on 4 vCPUs (AMD EPYC)."]}}